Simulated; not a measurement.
{"formula": "C19H12BrN", "space_group": "P-1", "property": "relaxed structure and formation energy", "method": {"name": "r²SCAN+rVV10", "program": "dft", "known_error": "On molecular and organic crystals with hydrogen in our tests, none with a Hubbard U, it put 14 formation energies 0.1 eV per atom below their measured enthalpies, and made volumes 5% too small, on average. Its competing phases and elements may have used any of our builds. Put on one zero, their energies agreed within 0.13 meV per atom in nine of ten, but about one magnetic run in fifty ended in another state."}, "notes": ["The hull is built from a list of measured and predicted phases of these elements, in the same method. Most of those were relaxed by a learned potential and then loosely by DFT, which in a few left the potential's cell as it was.", "The formation energy leaves out zero-point energy, which matters with so much hydrogen.", "The cohesive energy is relative to free atoms, and not to free molecules.", "An organic compound can lie far above the hull and still keep, since its bonds change only over high barriers.", "The groups are judged by their atoms' distances, and leave out bonds to metals.", "A label such as C1 counts that element's sites, in the structure's order.", "The formation energy is relative to graphite, H₂ molecules, N₂ molecules and solid Br₂.", "Our list of phases has no other structure of this formula, so none was compared.", "In a crystal of molecules, the gap in r²SCAN+rVV10 was typically 35 to 45% narrower than by G₀W₀ in our tests."], "values": {"formation_energy_eV_per_atom": 0.031, "energy_above_hull_meV_per_atom": 218, "cohesive_energy_eV_per_atom": 5.45, "band_gap_eV": 2.77, "gap_is_direct": false, "least_direct_gap_eV": 2.8, "density_g_per_cm3": 1.7, "volume_Å3_per_atom": 9.9, "magnetic_order": "none", "covalent_groups_of_non_metals_per_formula_unit": {"C19H12BrN": 1}, "dimensions_of_bonding": 0, "is_polar": false, "nearest_neighbours_Å": {"C–H": 1.08, "C–N": 1.33, "C–C": 1.36, "C–Br": 1.91}, "neighbours": {"C1, C3, C9 and C18": "3 C at 1.40 to 1.48 Å", "C2, C4, C6, C7, C8, C10, C11, C14, C15, C16, C17 and C19": "1 H at 1.08 to 1.09 Å and 2 C at 1.36 to 1.43 Å (C–C–C 119 to 122°)", "C5 and C13": "1 N at 1.33 to 1.35 Å and 2 C at 1.41 to 1.48 Å", "C12": "2 C at 1.39 and 1.40 Å (122° apart) and 1 Br at 1.91 Å", "H1, H2, H3, H4, H5, H6, H7, H8, H9, H10, H11 and H12": "1 C at 1.08 to 1.09 Å", "N": "2 C at 1.33 and 1.35 Å (119° apart)", "Br": "1 C at 1.91 Å"}, "lowest_mixture_of_other_formulas": [{"formula": "C", "share_of_atoms": 0.515}, {"formula": "CH4", "space_group": "I-43m", "share_of_atoms": 0.303, "formation_energy_eV_per_atom": -0.258, "structure_is_from": "the Materials Project"}, {"formula": "NH4Br", "space_group": "P-43m", "share_of_atoms": 0.182, "formation_energy_eV_per_atom": -0.6, "structure_is_from": "the Materials Project"}], "energy_above_that_mixture_meV_per_atom": 218}, "structure": {"cell": {"a": 3.89, "b": 11.519, "c": 15.213, "alpha": 105.97, "beta": 94.25, "gamma": 90.3}, "sites": [["C", "2i", 0.0089, 0.1736, 0.3664], ["C", "2i", 0.0185, 0.355, 0.3106], ["C", "2i", 0.0649, 0.7028, 0.6217], ["C", "2i", 0.0705, 0.881, 0.5653], ["C", "2i", 0.1643, 0.108, 0.2845], ["C", "2i", 0.1654, 0.2935, 0.2337], ["C", "2i", 0.2189, 0.6386, 0.5425], ["C", "2i", 0.2182, 0.8159, 0.4878], ["C", "2i", 0.2405, 0.169, 0.2187], ["C", "2i", 0.2877, 0.3403, 0.7339], ["C", "2i", 0.2935, 0.6938, 0.4764], ["C", "2i", 0.3491, 0.7029, 0.116], ["C", "2i", 0.3689, 0.9291, 0.1974], ["C", "2i", 0.3745, 0.2237, 0.7334], ["C", "2i", 0.3958, 0.1028, 0.1406], ["C", "2i", 0.391, 0.4364, 0.8093], ["C", "2i", 0.4223, 0.5851, 0.1156], ["C", "2i", 0.4443, 0.8013, 0.1911], ["C", "2i", 0.4584, 0.9825, 0.129], ["H", "2i", 0.0124, 0.9753, 0.5751], ["H", "2i", 0.0369, 0.5499, 0.6773], ["H", "2i", 0.1348, 0.3551, 0.6756], ["H", "2i", 0.2308, 0.3383, 0.1828], ["H", "2i", 0.2773, 0.5445, 0.5348], ["H", "2i", 0.2794, 0.8587, 0.4354], ["H", "2i", 0.2929, 0.1479, 0.6755], ["H", "2i", 0.3335, 0.5107, 0.0574], ["H", "2i", 0.3245, 0.5281, 0.8109], ["H", "2i", 0.4144, 0.6436, 0.4159], ["H", "2i", 0.4135, 0.0698, 0.9292], ["H", "2i", 0.4706, 0.1482, 0.0909], ["N", "2i", 0.2322, 0.9905, 0.2732], ["Br", "2i", 0.1053, 0.7234, 0.0076]], "relaxed_in": "r²SCAN+rVV10", "before_relaxation": {"source": "a measured one from the Crystallography Open Database", "space_group": "P-1", "cell": {"a": 4.051, "b": 11.573, "c": 15.186, "alpha": 106.36, "beta": 94.79, "gamma": 90.39}, "sites": [["C", "2i", 0.0065, 0.174, 0.3667], ["C", "2i", 0.0181, 0.355, 0.3125], ["C", "2i", 0.0674, 0.7039, 0.6208], ["C", "2i", 0.0759, 0.8817, 0.5664], ["C", "2i", 0.1645, 0.11, 0.2856], ["C", "2i", 0.1656, 0.2955, 0.2373], ["C", "2i", 0.2225, 0.6419, 0.542], ["C", "2i", 0.2243, 0.8191, 0.4899], ["C", "2i", 0.2432, 0.1718, 0.2214], ["C", "2i", 0.2916, 0.3379, 0.7376], ["C", "2i", 0.2992, 0.6983, 0.4777], ["C", "2i", 0.3386, 0.7074, 0.1163], ["C", "2i", 0.3698, 0.9325, 0.1988], ["C", "2i", 0.3727, 0.2216, 0.735], ["C", "2i", 0.4, 0.107, 0.1445], ["C", "2i", 0.4026, 0.4328, 0.8133], ["C", "2i", 0.4088, 0.5898, 0.1137], ["C", "2i", 0.4427, 0.8048, 0.1915], ["C", "2i", 0.4627, 0.9877, 0.1324], ["H", "2i", 0.0278, 0.9641, 0.5743], ["H", "2i", 0.0303, 0.5624, 0.6784], ["H", "2i", 0.1597, 0.3531, 0.6876], ["H", "2i", 0.2188, 0.3366, 0.1941], ["H", "2i", 0.2747, 0.5598, 0.5333], ["H", "2i", 0.2763, 0.858, 0.4452], ["H", "2i", 0.3014, 0.1577, 0.6819], ["H", "2i", 0.3281, 0.5252, 0.0621], ["H", "2i", 0.3489, 0.5132, 0.8148], ["H", "2i", 0.4032, 0.6552, 0.4249], ["H", "2i", 0.4331, 0.0571, 0.9198], ["H", "2i", 0.4626, 0.1459, 0.1008], ["N", "2i", 0.23, 0.9921, 0.274], ["Br", "2i", 0.0909, 0.7304, 0.0103]]}}, "measured": ["Measured at 137 K: a = 4.051 Å, b = 11.573 Å, c = 15.186 Å, α = 106.36°, β = 94.79° and γ = 90.39° (Evoniuk et al., The Journal of organic chemistry, 2017; COD 4037477). The relaxed volume is 4.0% smaller. In the measured cell, the relaxed fractional coordinates put every atom but H within 0.11 Å of its measured place, and every H within 0.22 Å. A measured place of H is often rough, above all where it was found with X-rays, which hardly see H and put it too near the atom that it is bonded to."], "notes_on_the_results": {"notes": ["DFT reaches this structure both by itself and after a learned potential has taken the relaxation's first steps. No distortion of lower symmetry was looked for, except any that an order of spins or orbitals brings, so the crystal may be unstable against one.", "The strongest bonds, judged by their lengths, form separate C₁₉H₁₂NBr groups, and the shortest contact between those is H–H at 2.21 Å. Between atoms other than H it is C–N at 3.38 Å.", "No moments survive from a start with parallel spins.", "The band gap is indirect, from the zone-boundary point k = (0, 0, 0.5) to the zone-boundary point k = (0, 0.5, −0.5). At their nearest, the two edges' k-points lie 0.28 Å⁻¹ apart. The least direct gap lies at the zone-boundary point k = (0, 0.5, −0.5). Here k is in the reciprocal axes of the conventional cell."]}, "run_times": {"relaxation_and_ground_state": ["The learned potential PET-MAD, first guess at the structure, which DFT may not use (66 atoms): 42 s on 4 vCPUs (Intel Xeon).", "r²SCAN+rVV10 single point, 2 runs (66 atoms, 16 k-points, spin-polarised): 22 to 30 s each on 16 vCPUs (Intel Xeon).", "r²SCAN+rVV10 relaxation, 5 runs (66 atoms): from 13 s (20 k-points, 2 steps) to 41 s (72 k-points, 2 steps) on 16 vCPUs (Intel Xeon), summing to 2.2 min.", "r²SCAN+rVV10 single point with band energies, 2 runs (66 atoms, 20 k-points): 31 s (bands at 45 k-points) and 39 s (bands at 104 k-points) on 16 vCPUs.", "Together these used 71 vCPU-minutes."]}}